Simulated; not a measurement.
{"formula": "BaSr2Mg3", "space_group": "P4/mmm", "property": "orbital make-up of the electronic states", "method": {"name": "r²SCAN, with Löwdin's projections of the states", "program": "our DFT code", "known_error": "In our tests on 61 crystals, our DFT code and VASP agreed within 0.05 eV on a centre and 1 point on a share nine times in ten, but another choice of orbitals often changes a share by 10 to 60% of itself, and typically moves a centre by 0.1 eV, or by 0.3 for an early metal's d and 0.7 for a metal's p."}, "notes": ["Our DFT code projects the states on free atoms' orbitals, made orthogonal by Löwdin's method, and our own script averages over energy, so counts and shares are approximate.", "A shell's centre is the mean energy of the middle 80% of its filled states, over all its element's atoms, and its marks are the means around their 10% and 90% points. Its count includes its share of the bonds, so a formally empty shell has one too.", "Energies are from the Fermi level, and states are counted down to −17 eV. A shell may have gaps between its marks, so its centre is a mean and needn't be a level. Weight in a distant band can pull a mark far out, and the centre too.", "Densities of states are of both spins, and are converged to about 5%, except beside narrow peaks and in dips. Those at the Fermi level are averaged over about 0.1 eV, so beside a steep edge they take in its tail.", "The rest of the states lies in shells that aren't named, such as most elements' outer s, or in no orbital, as between the atoms. Most metals' empty p shells aren't projected on, so their neighbours' counts and shares take in part of that weight.", "The empty d shells of Ba and Sr are projected on for the shares, and not for the counts.", "The d shells of Ba and Sr are wide enough to take in part of the neighbours' states, so their weight at the Fermi level can be too high.", "These states are calculated without spin–orbit coupling, which would split Ba 5p."], "values": {"filled_shells": {"Ba 5p": {"electrons_per_atom": 6.0, "centre_eV": -14.23, "lower_mark_eV": -14.4, "upper_mark_eV": -14.1}}, "states_at_the_fermi_level_per_eV_per_atom": 0.82, "mean_states_per_eV_per_atom_in_ranges_from_the_fermi_level": {"−1.5 to 0 eV": 0.64, "−0.3 to 0 eV": 0.86, "0 to 0.3 eV": 0.88, "0 to 1.5 eV": 0.72}, "shares_at_the_fermi_level_percent": {"Sr 4d": 40, "Ba 5d": 22, "the rest": 38}, "states_at_the_fermi_level_per_eV_per_atom_of_its_element": {"Ba 5d": 1.09, "Sr 4d": 0.99}}, "structure": {"cell": {"a": 4.257, "c": 12.764}, "sites": [["Ba", "1a", 0, 0, 0], ["Sr", "2g", 0, 0, 0.3389], ["Mg", "1d", 0.5, 0.5, 0.5], ["Mg", "2h", 0.5, 0.5, 0.181]], "relaxed_in": "r²SCAN", "starting_structure": "a calculated one from the Alexandria database"}, "ground_state": {"method": "r²SCAN", "program": "our DFT code", "energy_above_hull_meV_per_atom": 41, "magnetic_order": "none"}, "notes_on_the_results": {"notes": ["Within 1.5 eV of the Fermi level the density of states, per eV and atom and averaged over about 0.1 eV, is highest (1.12) at −0.35 eV. It stays above half of that from −0.83 to +0.97 eV. Within 1.5 eV of the Fermi level it is lowest (0.27) at the lower end of that range."]}, "run_times": {"this_property": ["Our DFT code, r²SCAN single point with density of states, 2 runs (6 atoms, 192 k-points, 1,536-point k-mesh for the density of states): 34 s each on 4 vCPUs (AMD EPYC).", "Of these, the runs added for the analysis of the shells (methods run: r²SCAN) used 2.3 vCPU-minutes.", "Of these, the runs added for the analysis of the Fermi level (methods run: r²SCAN) used 2.3 vCPU-minutes.", "A calculation may also rest on runs that weren't added for it."]}}